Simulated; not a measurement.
{"formula": "Pd3PtAu2", "space_group": "P4/mmm", "property": "band gap", "method": {"name": "HSE06, without phonons or spin–orbit coupling", "program": "dft", "known_error": "In our tests HSE06 closed several narrow gaps, of up to 0.3 eV, and an optical one of 0.75 eV. A zero can also be false where the real crystal has a lower symmetry."}, "notes": ["The remaining notes are on the crystal's structure and ground state.", "The magnetic orders were compared without spin–orbit coupling, which is strong on Pt, and can change which is lowest."], "caution": "The crystal's structure or ground state is in some doubt; see the notes after the results.", "values": {"band_gap_eV": 0.0}, "structure": {"cell": {"a": 2.818, "c": 11.944}, "sites": [["Pd", "1a", 0, 0, 0], ["Pd", "2g", 0, 0, 0.34], ["Pt", "1d", 0.5, 0.5, 0.5], ["Au", "2h", 0.5, 0.5, 0.1694]], "relaxed_in": "r²SCAN", "starting_structure": "a calculated one from the Alexandria database"}, "ground_state": {"method": "r²SCAN", "program": "dft", "energy_above_hull_meV_per_atom": 22, "band_gap_eV": 0.0, "band_gap_with_spin_orbit_eV": 0.0, "magnetic_order": "ferromagnetic", "kind_of_order_is_decided_in_this_method": false}, "notes_on_the_results": {"notes": ["Neither spin has a gap at the Fermi level in HSE06.", "The remaining notes are on the crystal's structure and ground state.", "The magnetic order is undecided, since the lowest states are too close to rank with confidence. DFT often gives a metal weak moments that the real one lacks, so this one's may not be real.", "Spin–orbit coupling takes the ground state's density of states at the Fermi level from 0.73 to 0.89 per eV per atom. So large a change may come from a sharp peak, and is then unreliable.", "Spin–orbit coupling takes the ground state's largest spin moment from 0.37 to 0.24 μB."]}, "run_times": {"this_property": ["HSE06 single point with band energies (6 atoms, 200 k-points, bands at 8 k-points, spin-polarised): 48 s on 16 vCPUs (AMD EPYC).", "HSE06 single point (6 atoms, 200 k-points, spin-polarised): 2.6 min on 16 vCPUs (AMD EPYC).", "Together these used 55 vCPU-minutes."]}}